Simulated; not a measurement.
{"formula": "LaSbTe", "space_group": "Pnma", "property": "Bader charges", "method": {"name": "r²SCAN+rVV10, with Bader's analysis of the density", "program": "our DFT code", "known_error": "In our tests on over 100 crystals, our DFT code's and VASP's mean charges of an element differed by 0.01 e in the median, and by about 0.3 e at most, in perchlorates, where our DFT code's match a calculation with all the electrons."}, "notes": ["A Bader charge is not an oxidation state: in a salt it's usually smaller, and in an alloy it also counts how the atoms share the space.", "Our own script averages the atoms' charges, and gives any maximum of the density on a bond between two like atoms of a non-metal or metalloid to those atoms.", "The values leave out spin–orbit coupling.", "The remaining notes are on the crystal's structure and ground state.", "Without spin–orbit coupling, a narrow gap in r²SCAN+rVV10 of a compound of Sb, Te, Hg or Tl can be too wide as well as too narrow."], "caution": "The crystal's structure or ground state is in some doubt; see the notes after the results.", "structure": {"cell": {"a": 8.095, "b": 4.362, "c": 10.679}, "sites": [["La", "4c", 0.2145, 0.25, 0.1569], ["Sb", "4c", 0.1039, 0.25, 0.4575], ["Te", "4c", 0.0891, 0.25, 0.8442]], "relaxed_in": "r²SCAN+rVV10", "starting_structure": "a calculated one from the Alexandria database"}, "values": {"mean_charges_e": {"La": 1.63, "Sb": -0.53, "Te": -1.09}, "mean_basin_volumes_Å3": {"La": 22.9, "Sb": 32.0, "Te": 39.4}}, "ground_state": {"method": "r²SCAN+rVV10", "program": "our DFT code", "energy_above_hull_meV_per_atom": 28, "magnetic_order": "none"}, "notes_on_the_results": {"notes": ["The remaining notes are on the crystal's structure and ground state.", "The crystal lies 28 meV per atom above another structure of this formula, one from the Materials Project in space group P4/nmm."]}, "run_times": {"this_property": ["Our DFT code, r²SCAN+rVV10 single point with Bader charges (12 atoms, 120 k-points): 40 s on 4 vCPUs (AMD EPYC)."]}}